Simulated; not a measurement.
{"material": "amorphous SnO₂ on monolayer WS₂", "family": "amorphous insulators on monolayer channels", "design": {"channel": "WS2", "host": "Sn", "guest": null, "share": 0.3, "nitrogen": 0}, "what": "one periodic stack of amorphous SnO₂ and monolayer WS₂, with two interfaces", "formula": "Sn40W12H8O84S24", "method": "A stack is periodic, with one perfect trigonal prismatic sheet of 12 formula units between the two faces of a film of the insulator. The film was melted and quenched alone by the learned potential PET-MAD, with every mass set to 25 u, and four hydrogens on each face, which extra anions balance (two H₂O in an oxide). Restraints kept it within 21 Å, the anions apart, and each hydrogen on an anion near its face. That potential, with D3's dispersion, laid the sheet on the film and set the stack's height. Then r²SCAN+rVV10 relaxed its atoms for up to about eight steps at Γ, and r²SCAN at one other k-point lined up the sheet and the film's middle by the potentials at their atoms. The insulator's edges are medians over 6 cells of the glass alone, which PET-MAD quenched and r²SCAN relaxed. They are from PBE0 with 1/ε∞ of exact exchange, in one snapshot of PET-MAD's zero-point and 300 K vibrations. The sheet is cut from the 2H crystal, as r²SCAN+rVV10 relaxes that. Its edges are the free sheet's in HSE06, each moved as spin–orbit coupling moves r²SCAN's. The code is our DFT code, but for the crystal, the spin–orbit shifts and the glass's ε∞, which are VASP's.", "check_against_measurements": {"summary": "This method failed its check, against 20 barriers for holes by photoemission on MoS₂ and WS₂ of one or more layers. A change of insulator was 1.31 eV off (root mean square), where 0.5 was allowed and predicting no change gives 1.28. The values were 1.0 eV off, and the worst, one each of TiO₂ and ZnO, 2.5 eV. Three changes of channel on silica were 0.95 eV off, against 0.57. Six conduction edges by internal photoemission were from 0.4 eV too low to 1.4 eV too high. These figures are from before hydrogen was tethered to the anions in the melt. The channel's gap, which the barrier for electrons subtracts, is unchecked, as are the density, the permittivity and the bonds.", "properties": {}}, "caveats": ["The barriers rest on the dipoles of the film's faces, which the potential and the assumed amount of hydrogen set, and the standard errors leave that out. The potential feels no long-range field, and nothing keeps a film unpolarised. So a stack's barriers are for the film's middle, between faces whose own can differ by 2 eV. An insulator that is grown on a sheet may meet it quite differently, and its screening of the sheet's gap isn't included.", "A stack has a gap if r²SCAN gives it over 0.3 eV at its one k-point. The others are averaged in, and the mean is unsound if they are the majority.", "By our own rule, a cell is partly crystallised if its cations' strongest Bragg peak is over half a perfect crystal's. Glassy ones have 0.15 to 0.4 of it, and some lie between.", "The hybrid's gaps of these glasses can miss those of real films by about 2 eV either way. Silica's is 9.9 eV against a measured 8.9 (Afanas'ev and Stesmans, 2000).", "The quick quench leaves defects in some films, such as molecules of water, or silicon with under four anions."], "this_stack": {"electron_barrier_ev": -2.417, "hole_barrier_ev": 3.217, "r2scan_gap_at_one_k_point_ev": 0.22}, "mean_of_all_stacks": {"electron_barrier_ev": -2.174, "hole_barrier_ev": 2.972, "percent_with_a_gap": 56.25}, "partly_crystallised": false, "strongest_bragg_peak_of_the_cations": 0.187, "closest_pair_across_without_hydrogen": {"atoms": "S–O", "angstrom": 2.76}, "hydrogens_on_no_anion": 0, "oxygens_with_two_or_more_hydrogens": 0, "quench_ps": 15.6, "structure_from_learned_potential": {"lattice_angstrom": [[10.97, 0.0, 0.0], [-5.485, 9.5, 0.0], [0.0, 0.0, 24.963]], "sites_fractional": [["W", 0.149, 0.6756, 0.0657], ["S", 0.8159, 0.3429, 0.0023], ["S", 0.8163, 0.3422, 0.1279], ["W", 0.3154, 0.0088, 0.0654], ["S", 0.9822, 0.6757, 0.003], ["S", 0.9821, 0.6754, 0.128], ["W", 0.1486, 0.1756, 0.0649], ["S", 0.8149, 0.8411, 0.0031], ["S", 0.8156, 0.8436, 0.1282], ["W", 0.3159, 0.5091, 0.0652], ["S", 0.9821, 0.1757, 0.0021], ["S", 0.9814, 0.1752, 0.127], ["W", 0.4822, 0.843, 0.066], ["S", 0.149, 0.5092, 0.0027], ["S", 0.149, 0.5078, 0.1275], ["W", 0.483, 0.3423, 0.0646], ["S", 0.1482, 0.0084, 0.003], ["S", 0.1492, 0.0102, 0.1281], ["W", 0.6487, 0.6762, 0.0659], ["S", 0.3162, 0.3429, 0.0021], ["S", 0.3174, 0.3427, 0.1266], ["W", 0.8148, 0.0089, 0.0649], ["S", 0.4823, 0.6769, 0.0038], ["S", 0.4814, 0.6752, 0.1286], ["W", 0.6497, 0.1758, 0.065], ["S", 0.3153, 0.842, 0.0029], ["S", 0.3151, 0.8427, 0.1284], ["W", 0.8163, 0.5086, 0.0655], ["S", 0.4822, 0.1752, 0.0023], ["S", 0.4832, 0.1765, 0.1274], ["W", 0.9821, 0.8424, 0.0658], ["S", 0.6509, 0.5103, 0.0037], ["S", 0.6488, 0.5084, 0.128], ["W", 0.9818, 0.3415, 0.065], ["S", 0.648, 0.0085, 0.0024], ["S", 0.6498, 0.0107, 0.128], ["Sn", 0.781, 0.2725, 0.4353], ["Sn", 0.6271, 0.0844, 0.5794], ["Sn", 0.9828, 0.949, 0.8368], ["Sn", 0.7782, 0.7288, 0.4156], ["O", 0.3521, 0.563, 0.4859], ["O", 0.3761, 0.3208, 0.4809], ["O", 0.9693, 0.9989, 0.6788], ["O", 0.0857, 0.3383, 0.5131], ["Sn", 0.6578, 0.747, 0.6173], ["Sn", 0.9129, 0.3565, 0.6973], ["Sn", 0.3888, 0.3476, 0.6519], ["O", 0.6353, 0.4921, 0.507], ["O", 0.2175, 0.4164, 0.8027], ["Sn", 0.7102, 0.439, 0.57], ["O", 0.2858, 0.5113, 0.3706], ["O", 0.1509, 0.2846, 0.2173], ["O", 0.5758, 0.5593, 0.4209], ["Sn", 0.1665, 0.0498, 0.7062], ["Sn", 0.9937, 0.6938, 0.6507], ["O", 0.1444, 0.6107, 0.4847], ["O", 0.7582, 0.4502, 0.4214], ["O", 0.2977, 0.3359, 0.5763], ["O", 0.4029, 0.9507, 0.8566], ["Sn", 0.6453, 0.0699, 0.3069], ["O", 0.1718, 0.9736, 0.878], ["O", 0.556, 0.5912, 0.9127], ["O", 0.4479, 0.0486, 0.3252], ["O", 0.9028, 0.5169, 0.6014], ["O", 0.8419, 0.2292, 0.5922], ["O", 0.6972, 0.1007, 0.5039], ["Sn", 0.3257, 0.9341, 0.6376], ["O", 0.1965, 0.5938, 0.5824], ["O", 0.9079, 0.3155, 0.8779], ["O", 0.9176, 0.0777, 0.7984], ["O", 0.1307, 0.0087, 0.4879], ["Sn", 0.8849, 0.3751, 0.2937], ["O", 0.7285, 0.8198, 0.4739], ["Sn", 0.1957, 0.391, 0.285], ["O", 0.4727, 0.3457, 0.3554], ["O", 0.863, 0.541, 0.2895], ["O", 0.308, 0.0983, 0.4018], ["O", 0.809, 0.6221, 0.6794], ["O", 0.4039, 0.5146, 0.2765], ["O", 0.2179, 0.8254, 0.4191], ["Sn", 0.4751, 0.5347, 0.3499], ["O", 0.3402, 0.1738, 0.2429], ["O", 0.9418, 0.9446, 0.3968], ["O", 0.3598, 0.2558, 0.8359], ["O", 0.6599, 0.762, 0.6957], ["Sn", 0.9914, 0.7455, 0.2943], ["O", 0.302, 0.1181, 0.641], ["O", 0.5718, 0.4964, 0.6074], ["Sn", 0.6688, 0.9515, 0.4528], ["O", 0.5833, 0.9574, 0.3806], ["O", 0.5608, 0.1808, 0.4395], ["O", 0.1385, 0.9351, 0.3248], ["O", 0.0198, 0.0724, 0.5642], ["O", 0.0791, 0.1556, 0.8767], ["Sn", 0.3414, 0.0707, 0.821], ["O", 0.4557, 0.8576, 0.4658], ["O", 0.6196, 0.9787, 0.76], ["O", 0.1346, 0.2493, 0.4296], ["O", 0.7474, 0.2511, 0.3531], ["O", 0.8616, 0.4158, 0.5068], ["O", 0.8443, 0.1421, 0.6951], ["O", 0.1385, 0.0041, 0.7833], ["Sn", 0.1749, 0.4546, 0.44], ["Sn", 0.7065, 0.6008, 0.8655], ["Sn", 0.3231, 0.1458, 0.3213], ["O", 0.5351, 0.055, 0.6535], ["O", 0.1489, 0.8614, 0.6888], ["O", 0.5819, 0.2393, 0.5705], ["O", 0.8477, 0.1299, 0.4254], ["Sn", 0.7807, 0.9571, 0.7388], ["Sn", 0.1127, 0.9257, 0.4081], ["O", 0.7195, 0.316, 0.6958], ["Sn", 0.9223, 0.113, 0.6258], ["O", 0.1375, 0.7458, 0.2459], ["O", 0.9248, 0.7347, 0.4786], ["O", 0.1098, 0.8201, 0.5872], ["Sn", 0.5885, 0.1301, 0.731], ["O", 0.6071, 0.2156, 0.8056], ["O", 0.9907, 0.4361, 0.4117], ["Sn", 0.0243, 0.2785, 0.8274], ["O", 0.3821, 0.0714, 0.7411], ["Sn", 0.4589, 0.4941, 0.5323], ["O", 0.245, 0.2586, 0.7152], ["Sn", 0.3396, 0.726, 0.5253], ["O", 0.6719, 0.7186, 0.3431], ["Sn", 0.4177, 0.9816, 0.4066], ["Sn", 0.9915, 0.8748, 0.5423], ["O", 0.0161, 0.3141, 0.3282], ["Sn", 0.7872, 0.371, 0.834], ["Sn", 0.3751, 0.3883, 0.7792], ["Sn", 0.5432, 0.3562, 0.4336], ["O", 0.7339, 0.4496, 0.8965], ["O", 0.7895, 0.5487, 0.7983], ["O", 0.5204, 0.4163, 0.7195], ["Sn", 0.9912, 0.1424, 0.3689], ["O", 0.9287, 0.3592, 0.7769], ["O", 0.0844, 0.486, 0.2546], ["O", 0.1742, 0.206, 0.3239], ["O", 0.5565, 0.5728, 0.8031], ["O", 0.8242, 0.8178, 0.7766], ["O", 0.5911, 0.8915, 0.2619], ["O", 0.3768, 0.5213, 0.6727], ["O", 0.4986, 0.6833, 0.5657], ["O", 0.0628, 0.3616, 0.6428], ["O", 0.8301, 0.0396, 0.3164], ["O", 0.348, 0.779, 0.6682], ["O", 0.0577, 0.569, 0.6907], ["O", 0.7444, 0.2164, 0.2493], ["Sn", 0.2382, 0.577, 0.6604], ["Sn", 0.1717, 0.2081, 0.5088], ["Sn", 0.9668, 0.5884, 0.4476], ["O", 0.8775, 0.8085, 0.2523], ["O", 0.721, 0.9547, 0.6034], ["Sn", 0.7415, 0.8541, 0.2809], ["O", 0.4111, 0.9158, 0.5659], ["O", 0.8654, 0.7921, 0.8852], ["O", 0.944, 0.7099, 0.381], ["O", 0.8249, 0.7473, 0.5855], ["Sn", 0.0038, 0.4194, 0.5632], ["Sn", 0.6977, 0.6146, 0.7412], ["H", 0.429, 0.1895, 0.2291], ["H", 0.2267, 0.8301, 0.2518], ["H", 0.12, 0.588, 0.2486], ["H", 0.1973, 0.2293, 0.2195], ["H", 0.17, 0.8962, 0.897], ["H", 0.4933, 0.6073, 0.8907], ["H", 0.4872, 0.9643, 0.8388], ["H", 0.181, 0.1926, 0.8759]]}, "structure_after_r2scan": {"lattice_angstrom": [[10.97, 0.0, 0.0], [-5.485, 9.5, 0.0], [0.0, 0.0, 24.963]], "sites_fractional": [["W", 0.1854, 0.7602, 0.0651], ["S", 0.8521, 0.4268, 0.0023], ["S", 0.8519, 0.4256, 0.1282], ["W", 0.352, 0.0935, 0.0648], ["S", 0.0185, 0.7595, 0.0023], ["S", 0.0191, 0.7607, 0.1278], ["W", 0.1843, 0.2602, 0.0648], ["S", 0.8518, 0.9266, 0.0018], ["S", 0.8518, 0.9274, 0.1276], ["W", 0.3527, 0.5934, 0.0646], ["S", 0.0183, 0.2607, 0.0016], ["S", 0.0174, 0.26, 0.1268], ["W", 0.5186, 0.9267, 0.0648], ["S", 0.1854, 0.5936, 0.002], ["S", 0.1858, 0.5933, 0.1273], ["W", 0.5182, 0.4268, 0.0647], ["S", 0.1852, 0.0937, 0.0021], ["S", 0.1849, 0.0932, 0.1268], ["W", 0.6855, 0.7601, 0.0648], ["S", 0.3514, 0.4261, 0.002], ["S", 0.3515, 0.4264, 0.1274], ["W", 0.8518, 0.0937, 0.0644], ["S", 0.5192, 0.7603, 0.0021], ["S", 0.5187, 0.7599, 0.1275], ["W", 0.6854, 0.2599, 0.0647], ["S", 0.3517, 0.9266, 0.0021], ["S", 0.3522, 0.927, 0.1277], ["W", 0.8528, 0.5928, 0.0655], ["S", 0.5186, 0.2601, 0.002], ["S", 0.5188, 0.2601, 0.1274], ["W", 0.0182, 0.9265, 0.0647], ["S", 0.6875, 0.5934, 0.0033], ["S", 0.6851, 0.5932, 0.1279], ["W", 0.0181, 0.4266, 0.0648], ["S", 0.6848, 0.0934, 0.0016], ["S", 0.6852, 0.0931, 0.1272], ["Sn", 0.7777, 0.2512, 0.434], ["Sn", 0.6135, 0.0579, 0.5791], ["Sn", 0.9636, 0.9261, 0.8386], ["Sn", 0.7754, 0.7074, 0.4154], ["O", 0.344, 0.5386, 0.4856], ["O", 0.3698, 0.2957, 0.4819], ["O", 0.9568, 0.9756, 0.6789], ["O", 0.0764, 0.315, 0.5123], ["Sn", 0.6459, 0.7238, 0.6182], ["Sn", 0.8985, 0.3324, 0.6978], ["Sn", 0.3727, 0.3236, 0.6528], ["O", 0.6285, 0.4692, 0.5088], ["O", 0.1982, 0.3864, 0.8049], ["Sn", 0.6944, 0.4123, 0.5736], ["O", 0.2834, 0.492, 0.3707], ["O", 0.1533, 0.2484, 0.2183], ["O", 0.5719, 0.5396, 0.4222], ["Sn", 0.1533, 0.0259, 0.7069], ["Sn", 0.9768, 0.6713, 0.6502], ["O", 0.1401, 0.5917, 0.4823], ["O", 0.7517, 0.4285, 0.4207], ["O", 0.2859, 0.3136, 0.5764], ["O", 0.3754, 0.9152, 0.8512], ["Sn", 0.6428, 0.0478, 0.3066], ["O", 0.152, 0.9518, 0.8798], ["O", 0.5372, 0.5867, 0.9121], ["O", 0.4464, 0.0269, 0.3257], ["O", 0.8917, 0.496, 0.5994], ["O", 0.8285, 0.2052, 0.5928], ["O", 0.6908, 0.0744, 0.505], ["Sn", 0.3075, 0.9099, 0.635], ["O", 0.1844, 0.5674, 0.5808], ["O", 0.89, 0.2988, 0.8787], ["O", 0.8996, 0.0556, 0.7995], ["O", 0.1227, 0.9858, 0.4882], ["Sn", 0.8852, 0.3529, 0.2928], ["O", 0.7303, 0.8012, 0.4747], ["Sn", 0.1932, 0.3639, 0.283], ["O", 0.4701, 0.325, 0.3565], ["O", 0.8676, 0.5206, 0.2911], ["O", 0.3062, 0.0771, 0.4026], ["O", 0.7932, 0.5929, 0.6814], ["O", 0.4013, 0.4902, 0.277], ["O", 0.2172, 0.8052, 0.4179], ["Sn", 0.4712, 0.5135, 0.3507], ["O", 0.3501, 0.1602, 0.2443], ["O", 0.9393, 0.9226, 0.397], ["O", 0.3495, 0.2327, 0.8364], ["O", 0.6464, 0.7384, 0.6965], ["Sn", 0.9934, 0.7255, 0.2935], ["O", 0.286, 0.0955, 0.6404], ["O", 0.5578, 0.4708, 0.6088], ["Sn", 0.666, 0.9294, 0.453], ["O", 0.5814, 0.9347, 0.3805], ["O", 0.5585, 0.1591, 0.4393], ["O", 0.1372, 0.9151, 0.3248], ["O", 0.0069, 0.0491, 0.5637], ["O", 0.0461, 0.1257, 0.8808], ["Sn", 0.3189, 0.0441, 0.8215], ["O", 0.4521, 0.8337, 0.4656], ["O", 0.5999, 0.9537, 0.7576], ["O", 0.1303, 0.2277, 0.4295], ["O", 0.7459, 0.2295, 0.3524], ["O", 0.8569, 0.3902, 0.5046], ["O", 0.8317, 0.1187, 0.6954], ["O", 0.1185, 0.9796, 0.7842], ["Sn", 0.1683, 0.4325, 0.4388], ["Sn", 0.6834, 0.5787, 0.868], ["Sn", 0.3221, 0.1245, 0.322], ["O", 0.5165, 0.032, 0.6524], ["O", 0.133, 0.8374, 0.6886], ["O", 0.5693, 0.2132, 0.568], ["O", 0.8441, 0.1083, 0.4254], ["Sn", 0.7646, 0.935, 0.7395], ["Sn", 0.1111, 0.9049, 0.408], ["O", 0.7047, 0.2912, 0.6928], ["Sn", 0.9109, 0.0899, 0.6262], ["O", 0.1401, 0.7218, 0.2474], ["O", 0.9163, 0.7086, 0.4795], ["O", 0.0986, 0.7979, 0.5869], ["Sn", 0.5703, 0.108, 0.73], ["O", 0.5931, 0.1922, 0.8046], ["O", 0.9858, 0.4155, 0.4095], ["Sn", 0.004, 0.2555, 0.8294], ["O", 0.3637, 0.0516, 0.7413], ["Sn", 0.4497, 0.47, 0.5324], ["O", 0.2285, 0.2347, 0.7157], ["Sn", 0.3308, 0.7018, 0.5243], ["O", 0.669, 0.6969, 0.3428], ["Sn", 0.4164, 0.96, 0.4066], ["Sn", 0.9791, 0.8516, 0.5416], ["O", 0.0156, 0.2918, 0.3274], ["Sn", 0.767, 0.3501, 0.835], ["Sn", 0.3577, 0.3624, 0.7803], ["Sn", 0.5384, 0.3345, 0.4347], ["O", 0.703, 0.4214, 0.8969], ["O", 0.7731, 0.5283, 0.8005], ["O", 0.5043, 0.3929, 0.7202], ["Sn", 0.9882, 0.1197, 0.3687], ["O", 0.9113, 0.336, 0.7772], ["O", 0.0818, 0.4568, 0.2505], ["O", 0.1734, 0.1838, 0.3253], ["O", 0.5367, 0.5481, 0.8037], ["O", 0.807, 0.7958, 0.7776], ["O", 0.5888, 0.8699, 0.2619], ["O", 0.3623, 0.4991, 0.672], ["O", 0.4905, 0.6609, 0.565], ["O", 0.0499, 0.3365, 0.643], ["O", 0.8273, 0.0158, 0.3163], ["O", 0.3314, 0.756, 0.6658], ["O", 0.0418, 0.5449, 0.6894], ["O", 0.743, 0.1947, 0.2491], ["Sn", 0.223, 0.5538, 0.6595], ["Sn", 0.163, 0.1854, 0.5088], ["Sn", 0.9594, 0.5644, 0.4472], ["O", 0.8752, 0.7847, 0.2526], ["O", 0.7088, 0.931, 0.6049], ["Sn", 0.7392, 0.8318, 0.2799], ["O", 0.3977, 0.891, 0.5642], ["O", 0.8466, 0.7683, 0.8862], ["O", 0.9427, 0.6893, 0.3814], ["O", 0.8182, 0.7274, 0.5886], ["Sn", 0.9914, 0.3923, 0.5628], ["Sn", 0.6816, 0.5913, 0.7427], ["H", 0.4466, 0.1987, 0.233], ["H", 0.2308, 0.8057, 0.2518], ["H", 0.1197, 0.5595, 0.246], ["H", 0.2144, 0.2077, 0.2206], ["H", 0.1446, 0.8726, 0.8995], ["H", 0.4713, 0.593, 0.8882], ["H", 0.458, 0.9262, 0.8326], ["H", 0.144, 0.1607, 0.8904]]}, "definitions": "The barrier for holes is the channel's valence edge less the insulator's, and that for electrons is the insulator's conduction edge less the channel's. By our own rule, the glass's valence edge passes over one filled level for every 20 anions, which in oxides usually puts it 0.2 to 0.7 eV under the highest, and with nitrogen can put it further. Its conduction edge passes over up to as many empty levels that are spread over fewer than ten atoms.", "run_times": ["r²SCAN and HSE06 on the channel in our DFT code, 2 runs (3 to 12 atoms): 22 to 28 s each on 16 vCPUs (AMD EPYC, Intel Xeon).", "melt, quench and vibrations of the glass with PET-MAD, 6 runs (111 atoms): 838 to 2,584 s each on 4 vCPUs (AMD EPYC, Intel Xeon).", "r²SCAN relaxation of the glass in our DFT code, 6 runs (111 atoms): 96 to 337 s each on 16 vCPUs (AMD EPYC).", "levels of the glass in our DFT code, once with HSE06 and twice with dielectric-dependent PBE0, 6 runs (111 atoms): 281 to 1,157 s each on 16 vCPUs (AMD EPYC, Intel Xeon).", "melt and quench of the film with PET-MAD, 16 runs (132 atoms): 1,699 to 2,839 s each on 4 vCPUs (AMD EPYC).", "relaxation of the sheet on the film with PET-MAD and D3, 16 runs (168 atoms): 513 to 795 s each on 4 vCPUs (AMD EPYC).", "r²SCAN+rVV10 relaxation of the stack in our DFT code, 16 runs (168 atoms): 69 to 155 s each on 16 vCPUs (AMD EPYC, Intel Xeon)."]}